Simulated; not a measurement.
{"formula": "Ge", "crystal": "Ge", "space_group": "Fd-3m", "property": "how much a point defect lowers the lattice thermal conductivity", "of": {"defect": "Se on Ge's site", "site": "8a (0.125, 0.125, 0.125)", "charge": 0, "unpaired_electrons": 0, "guest's_distance_from_that_site_in_r²SCAN_Å": 0.0, "masses_amu": {"Se": 79.0, "Ge": 72.6}, "1e20_per_cm3_as_percent_of_the_atoms": 0.23}, "series": ["Defects on Ge's site in Ge, at a charge of 0, as scatterers of heat", "Se on Ge's site in Ge, at each charge, as a scatterer of heat", "Se on Ge's site in different crystals, at a charge of 0, as a scatterer of heat"], "method": {"programs": "VASP 6.6.1 for the forces, phono3py 4.13 for three-phonon scattering and the Boltzmann equation, FourPhonon 1.3 for four-phonon scattering, and our own scripts for the sum over the three lowest branches, isotope scattering (by Tamura's formula), relaxations, force constants and T-matrix", "steps": ["The defect's spin and starting structure were taken from a separate search of ours in VASP, among several structures. By that search's energies in r²SCAN, set against HSE06's band edges, this is its stable charge for Fermi levels from 0.52 to 0.76 eV above the valence-band top, in a gap of 0.76 eV.", "It was relaxed in r²SCAN in supercells of 64 and 216 sites, and from r²SCAN's structure in HSE06 and in PBEsol in 64, each at that method's own lattice constants. Since one k-point can distort a defect in the small supercell, r²SCAN relaxed it there with 4 symmetric ones, and the force that one alone then leaves was taken out of the other two methods' relaxations. Its distances and stretching constants are given for the large supercell in r²SCAN, and for the small one in the other two.", "In each of those, force constants were calculated for the guest and its first neighbours, and for any far-moved or spin-bearing atoms and their neighbours, by moves of ±0.02 Å, with symmetry used for equivalent atoms. In r²SCAN's small supercell that was done for the nearest 17 atoms, out to about the second neighbours, and every method takes the outer ones' part from there. HSE06 and PBEsol take the change from the small supercell to the large one from r²SCAN. Further out, to about 11 Å, the change in the force constants comes from the defect's strain and the pure crystal's third-order constants.", "Each phonon's rate of scattering is the T-matrix's, which holds to all orders for one defect in an endless crystal (after Mingo and others, 2010). It's averaged over the defect's orientations, multiplied by the concentration, and added to the phonon's other rates. A rate that is given for a frequency is a weighted mean over the phonons within about 12% of it, each scaled to it as the fourth power (or within about 20% and as the square, for the pure crystal's). So near a sharp resonance it can be far from the rate at that very frequency. Mass and bonds interfere, so their separate parts don't add up to the whole. A resonance here is a frequency at which one scattering channel's phase shift rises through an odd multiple of π/2, where that channel scatters as strongly as it can. It may be sharp or very broad, and is counted only if the shift goes on by at least 0.1π before it falls back. The shifts are found with the crystal's spectrum smoothed over about 0.2% of its highest frequency, so a resonance that needs a sharper feature of that spectrum, such as a flat band's edge, isn't counted. In 200 tests on coarser grids of frequencies and wavevectors, 96% gave the same result within 3%. In the others the lowest resonance moved by up to 60%, or was found on only one grid.", "The pure crystal was relaxed in each method, at 0 K and with no thermal expansion. HSE06's was relaxed in r²SCAN with the hybrid's change in the forces and stress added, as found in a supercell of 64 atoms.", "Its harmonic force constants come from moving each atom by ±0.02 Å, in r²SCAN in a supercell of 216 atoms. HSE06's and PBEsol's are those, plus the method's own difference from r²SCAN in 64 atoms. Each supercell has one k-point, away from Γ, and a cutoff of 420 eV. The host's Ge has its d shell in the PAW core.", "Its third- and fourth-order constants were fitted to the forces in small, randomly shaken supercells, in r²SCAN and in PBEsol. HSE06 has no fit of its own. It takes r²SCAN's, with the third order multiplied by 1.01, the ratio of the two methods' cubic forces in one shaken supercell.", "The conductivity is the lattice's alone, with three-phonon, four-phonon and natural isotope scattering, and is a mean over directions unless one is named. Relaxation times were summed over a mesh of 29,791 wavevectors, except in the three lowest branches, which our own script summed over 6,000 distinct ones that crowd towards Γ. There the three- and four-phonon rates are interpolated, with the three-phonon ones near Γ calculated on meshes two and four times as fine. For longer waves than were calculated, both are taken to fall as the square of the frequency. What the full solution of the Boltzmann equation adds to the relaxation times' result was taken from a mesh of 9,261 wavevectors, and the tunnelling between branches was added."], "known_error": "This method missed our pass mark against measurements at 300 K. For 11 impurities that give few free carriers, r²SCAN's added thermal resistivity is typically off by a factor of 1.6, either way, where the mark was 1.5. The worst three are off by 2.5 to 3, and the conductivity itself typically by 22%. Of 21 pairs of their samples that differ clearly, 15 are in the right order. A twelfth impurity gave no result. The change in the force constants is cut off beyond the nearest atoms, in every method alike. Against r²SCAN's own forces for a frozen sound wave, on ten dopants, that put the bonds' part of the scattering off by about 10% in the middle of the acoustic band, and by a typical factor of 1.5 (2.7 at worst) at the lowest frequencies tested, either way. Against published calculations of 12 defects, r²SCAN's added resistivity is within 40% for nine. For three shallow dopants it's about two to four times smaller than theirs, which we haven't explained."}, "results": {"r²SCAN": {"mean_conductivity_at_300_K_W_per_m_K": {"pure": 57.9, "1e17 per cm³": 57.8, "1e18 per cm³": 57.3, "1e19 per cm³": 52.7, "1e20 per cm³": 34.4, "1e21 per cm³": 12.3}, "defects_per_cm3_that_lower_it_by": {"a tenth": 1.1e+19, "half": 1.6e+20}, "with_1e20_defects_per_cm3": {"fall_at_300_K_percent": 41, "added_thermal_resistivity_at_300_K_m_K_per_kW": 12, "conductivity_at_300_K_with_part_of_the_scattering_W_per_m_K": {"the change of mass alone": 57.7, "the change of the bonds alone": 34.8}, "other_conductivities_W_per_m_K": {"at 200 K": {"pure": 90.7, "with_defects": 46.5}, "at 400 K": {"pure": 42.4, "with_defects": 27.5}, "at 600 K": {"pure": 27.0, "with_defects": 19.6}, "with boundaries that limit free paths to 20 nm, at 300 K": {"pure": 8.64, "with_defects": 6.94}, "with boundaries that limit free paths to 100 nm, at 300 K": {"pure": 19.9, "with_defects": 13.1}, "with boundaries that limit free paths to 1000 nm, at 300 K": {"pure": 37.5, "with_defects": 21.1}}, "below_which_half_of_the_heat_is_carried_by_relaxation_times_at_300_K": {"frequency_THz": {"pure": 1.7}, "free_path_nm": {"pure": 270}}, "mean_scattering_rates_of_phonons_at_300_K_per_ns": {"0.5 THz": {"by_the_defects": 0.098, "by_their_mass_alone": 8.4e-05, "by_their_bonds_alone": 0.098, "in_the_pure_crystal": 0.72}, "1 THz": {"by_the_defects": 1.9, "by_their_mass_alone": 0.0015, "by_their_bonds_alone": 1.9, "in_the_pure_crystal": 3.2}, "1.5 THz": {"by_the_defects": 15, "by_their_mass_alone": 0.011, "by_their_bonds_alone": 15, "in_the_pure_crystal": 8.7}, "2 THz": {"by_the_defects": 64, "by_their_mass_alone": 0.097, "by_their_bonds_alone": 62, "in_the_pure_crystal": 21}, "3 THz": {"by_the_defects": 32, "by_their_mass_alone": 0.25, "by_their_bonds_alone": 31, "in_the_pure_crystal": 58}, "4 THz": {"by_the_defects": 27, "by_their_mass_alone": 0.1, "by_their_bonds_alone": 21, "in_the_pure_crystal": 55}}}, "lowest_resonance": {"frequency_THz": 4.7}, "the_guest's_neighbours": [{"to": "4 Ge", "distance_Å": 2.62, "stretching_constant_eV_per_Å2": 2.1}], "Ge's_neighbours_in_the_pure_crystal": [{"to": "4 Ge", "distance_Å": 2.46, "stretching_constant_eV_per_Å2": 6.8}], "principal_stiffnesses_against_moving_that_atom_alone_eV_per_Å2": {"Se": [5.4, 5.4, 5.4], "Ge in the pure crystal": [11.7, 11.7, 11.7]}}, "HSE06": {"mean_conductivity_at_300_K_W_per_m_K": {"pure": 63.6, "1e17 per cm³": 63.5, "1e18 per cm³": 62.8, "1e19 per cm³": 57.2, "1e20 per cm³": 36.3, "1e21 per cm³": 12.5}, "defects_per_cm3_that_lower_it_by": {"a tenth": 9.9e+18, "half": 1.5e+20}, "with_1e20_defects_per_cm3": {"fall_at_300_K_percent": 43, "added_thermal_resistivity_at_300_K_m_K_per_kW": 12, "conductivity_at_300_K_with_part_of_the_scattering_W_per_m_K": {"the change of mass alone": 63.4, "the change of the bonds alone": 36.7}, "other_conductivities_W_per_m_K": {"at 200 K": {"pure": 99.6, "with_defects": 48.7}, "at 400 K": {"pure": 46.5, "with_defects": 29.2}, "at 600 K": {"pure": 29.7, "with_defects": 21.0}, "with boundaries that limit free paths to 20 nm, at 300 K": {"pure": 8.86, "with_defects": 7.04}, "with boundaries that limit free paths to 100 nm, at 300 K": {"pure": 20.7, "with_defects": 13.3}, "with boundaries that limit free paths to 1000 nm, at 300 K": {"pure": 39.8, "with_defects": 21.5}}, "below_which_half_of_the_heat_is_carried_by_relaxation_times_at_300_K": {"frequency_THz": {"pure": 1.7}, "free_path_nm": {"pure": 320}}, "mean_scattering_rates_of_phonons_at_300_K_per_ns": {"0.5 THz": {"by_the_defects": 0.1, "by_their_mass_alone": 8e-05, "by_their_bonds_alone": 0.1, "in_the_pure_crystal": 0.64}, "1 THz": {"by_the_defects": 2.0, "by_their_mass_alone": 0.0015, "by_their_bonds_alone": 2.0, "in_the_pure_crystal": 2.8}, "1.5 THz": {"by_the_defects": 16, "by_their_mass_alone": 0.01, "by_their_bonds_alone": 16, "in_the_pure_crystal": 8.0}, "2 THz": {"by_the_defects": 69, "by_their_mass_alone": 0.09, "by_their_bonds_alone": 68, "in_the_pure_crystal": 18}, "3 THz": {"by_the_defects": 34, "by_their_mass_alone": 0.25, "by_their_bonds_alone": 32, "in_the_pure_crystal": 58}, "4 THz": {"by_the_defects": 24, "by_their_mass_alone": 0.13, "by_their_bonds_alone": 21, "in_the_pure_crystal": 53}}}, "lowest_resonance": {"frequency_THz": 4.9}, "the_guest's_neighbours": [{"to": "4 Ge", "distance_Å": 2.6, "stretching_constant_eV_per_Å2": 2.6}], "Ge's_neighbours_in_the_pure_crystal": [{"to": "4 Ge", "distance_Å": 2.46, "stretching_constant_eV_per_Å2": 7.2}], "principal_stiffnesses_against_moving_that_atom_alone_eV_per_Å2": {"Se": [5.9, 5.9, 5.9], "Ge in the pure crystal": [12.1, 12.1, 12.1]}}, "PBEsol": {"mean_conductivity_at_300_K_W_per_m_K": {"pure": 48.4, "1e17 per cm³": 48.4, "1e18 per cm³": 48.1, "1e19 per cm³": 45.4, "1e20 per cm³": 32.5, "1e21 per cm³": 13.1}, "defects_per_cm3_that_lower_it_by": {"a tenth": 1.7e+19, "half": 2.5e+20}, "with_1e20_defects_per_cm3": {"fall_at_300_K_percent": 33, "added_thermal_resistivity_at_300_K_m_K_per_kW": 10, "conductivity_at_300_K_with_part_of_the_scattering_W_per_m_K": {"the change of mass alone": 48.3, "the change of the bonds alone": 32.7}, "other_conductivities_W_per_m_K": {"at 200 K": {"pure": 77.1, "with_defects": 45.6}, "at 400 K": {"pure": 35.0, "with_defects": 25.4}, "at 600 K": {"pure": 21.8, "with_defects": 17.3}, "with boundaries that limit free paths to 20 nm, at 300 K": {"pure": 7.3, "with_defects": 6.13}, "with boundaries that limit free paths to 100 nm, at 300 K": {"pure": 16.0, "with_defects": 11.6}, "with boundaries that limit free paths to 1000 nm, at 300 K": {"pure": 30.3, "with_defects": 19.5}}, "below_which_half_of_the_heat_is_carried_by_relaxation_times_at_300_K": {"frequency_THz": {"pure": 1.4}, "free_path_nm": {"pure": 370}}, "mean_scattering_rates_of_phonons_at_300_K_per_ns": {"0.5 THz": {"by_the_defects": 0.089, "by_their_mass_alone": 0.00011, "by_their_bonds_alone": 0.088, "in_the_pure_crystal": 0.77}, "1 THz": {"by_the_defects": 1.7, "by_their_mass_alone": 0.0021, "by_their_bonds_alone": 1.7, "in_the_pure_crystal": 3.5}, "1.5 THz": {"by_the_defects": 18, "by_their_mass_alone": 0.02, "by_their_bonds_alone": 18, "in_the_pure_crystal": 12}, "2 THz": {"by_the_defects": 45, "by_their_mass_alone": 0.17, "by_their_bonds_alone": 44, "in_the_pure_crystal": 34}, "3 THz": {"by_the_defects": 31, "by_their_mass_alone": 0.25, "by_their_bonds_alone": 30, "in_the_pure_crystal": 80}, "4 THz": {"by_the_defects": 28, "by_their_mass_alone": 0.065, "by_their_bonds_alone": 22, "in_the_pure_crystal": 99}}}, "lowest_resonance": "none up to 4.4 THz, below which over 90% of the pure crystal's heat is carried", "the_guest's_neighbours": [{"to": "4 Ge", "distance_Å": 2.6, "stretching_constant_eV_per_Å2": 2.7}], "Ge's_neighbours_in_the_pure_crystal": [{"to": "4 Ge", "distance_Å": 2.47, "stretching_constant_eV_per_Å2": 6.6}], "principal_stiffnesses_against_moving_that_atom_alone_eV_per_Å2": {"Se": [5.7, 5.7, 5.7], "Ge in the pure crystal": [10.9, 10.9, 10.9]}}}, "agreement": "At 300 K, 1e20 of these defects per cm³ lower the mean conductivity by 41% in r²SCAN, 43% in HSE06 and 33% in PBEsol. So the methods agree closely on the added resistivity, whose largest value is 1.17 times the smallest. Beside that of the Ge that it replaces, the guest's mean stiffness is 54% lower in r²SCAN, 52% lower in HSE06 and 48% lower in PBEsol. In every method the change of the bonds alone scatters more than that of mass. The lowest resonance is at 4.7 THz in r²SCAN and 4.9 THz in HSE06, but PBEsol has none in the range that was searched.", "structure": {"host": {"cell_in_Å": {"r²SCAN": {"a": 5.68}, "HSE06": {"a": 5.675}, "PBEsol": {"a": 5.701}}, "sites_in_r²SCAN": [["Ge", "8a", 0.125, 0.125, 0.125]], "origin_choice": 2, "starting_structure": "a measured one from the Crystallography Open Database"}, "the_guest's_place_in_r²SCAN_as_fractions_of_the_cell": [0.125, 0.125, 0.125], "nearby_atoms_in_r²SCAN_in_Å_from_the_guest_with_x_along_a_and_y_in_the_plane_of_a_and_b": [["Se", 0.0, 0.0, 0.0], ["Ge", 1.51, -1.51, 1.51], ["Ge", 1.51, 1.51, -1.51], ["Ge", -1.51, 1.51, 1.51], ["Ge", -1.51, -1.51, -1.51], ["Ge", 0.02, 2.86, 2.86], ["Ge", 0.02, -2.86, -2.86], ["Ge", -2.86, -2.86, 0.02], ["Ge", -2.86, -0.02, 2.86], ["Ge", 2.86, 2.86, 0.02], ["Ge", 2.86, -0.02, -2.86], ["Ge", -0.02, 2.86, -2.86], ["Ge", -2.86, 0.02, -2.86], ["Ge", -2.86, 2.86, -0.02], ["Ge", -0.02, -2.86, 2.86], ["Ge", 2.86, -2.86, -0.02], ["Ge", 2.86, 0.02, 2.86]]}, "notes": {"on all the methods": ["These values are for this defect alone, spread at random, with no clusters or precipitates. The higher concentrations may be far more than the crystal can dissolve.", "Spin–orbit coupling is left out.", "In r²SCAN, the added resistivity at 1e20 per cm³ changes by 2% without the finest mesh of wavevectors, by relaxation times, and by under 0.1% if the second neighbours' own force constants come from the strain alone.", "The pure crystal's band gap closes, or nearly so, at Γ in PBEsol. The supercells' k-points avoid Γ, and have a gap.", "The pure crystal's own force constants and scattering rates were calculated once beforehand, in 178 core-hours, which the runs below leave out."], "on r²SCAN": ["Its highest filled level lies only 0.27 eV below the lowest empty one of that spin. The force constants are sensitive to that gap, and phonons may also scatter by exciting the electrons, which is left out.", "Left free, it lost some of the symmetry of r²SCAN's structure in the small supercell, but gained only 17 meV by that. The single k-point lacks that symmetry too and is the likely cause, so it was relaxed again with the symmetry held, and that is the structure used."], "on HSE06": ["Force constants that should be equal differ from their mean by up to 0.52 eV/Å², or 4.3% of a host atom's stiffness, so they are rough.", "Left free, it lost some of the symmetry of r²SCAN's structure in the small supercell, but gained under 1 meV by that. The single k-point lacks that symmetry too and is the likely cause, so it was relaxed again with the symmetry held, and that is the structure used."], "on PBEsol": ["Force constants that should be equal differ from their mean by up to 0.45 eV/Å², or 4.1% of a host atom's stiffness, so they are rough.", "Left free, it lost some of the symmetry of r²SCAN's structure in the small supercell, but gained only 5 meV by that. The single k-point lacks that symmetry too and is the likely cause, so it was relaxed again with the symmetry held, and that is the structure used."]}, "run_times": ["r²SCAN relaxation in VASP, 3 runs (64 to 216 atoms): 369 to 931 s each on 32 vCPUs (AMD EPYC, Intel Xeon).", "r²SCAN relaxation in VASP (64 atoms): 75 s on 16 vCPUs (AMD EPYC).", "r²SCAN force constants in VASP, 3 runs (64 atoms): 575 to 2,334 s each on 16 vCPUs (AMD EPYC, Intel Xeon).", "the change in the force constants, and the supercell's stability, 8 runs: 2 to 3 s each on 4 vCPUs (AMD EPYC, Intel Xeon).", "r²SCAN force constants in VASP, 5 runs (216 atoms): 848 to 2,619 s each on 32 vCPUs (Intel Xeon).", "the T-matrix, and the Boltzmann equation in phono3py, 3 runs: 422 to 597 s each on 16 vCPUs (AMD EPYC).", "the scattering's phase shifts, for any resonances, 3 runs: 73 to 131 s each on 16 vCPUs (AMD EPYC, Intel Xeon).", "HSE06 relaxation in VASP, 2 runs (64 atoms): 293 to 498 s each on 16 vCPUs (AMD EPYC).", "HSE06 force constants in VASP, 2 runs (64 atoms): 1,062 to 2,021 s each on 16 vCPUs (AMD EPYC).", "PBEsol relaxation in VASP, 2 runs (64 atoms): 70 to 83 s each on 16 vCPUs (AMD EPYC).", "PBEsol force constants in VASP, 2 runs (64 atoms): 183 to 432 s each on 16 vCPUs (AMD EPYC, Intel Xeon)."]}